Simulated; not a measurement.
{"formula": "GaP", "crystal": "GaP", "space_group": "F-43m", "property": "how much a point defect lowers the lattice thermal conductivity", "of": {"defect": "Al on Ga's site", "site": "4a (0, 0, 0)", "charge": 0, "unpaired_electrons": 0, "guest's_distance_from_that_site_in_r²SCAN_Å": 0.0, "masses_amu": {"Al": 27.0, "Ga": 69.7}, "1e20_per_cm3_as_percent_of_the_atoms": 0.2}, "series": ["Defects on Ga's site in GaP, at a charge of 0, as scatterers of heat", "Al on Ga's site in GaP, at each charge, as a scatterer of heat", "Al on Ga's site in different crystals, at a charge of 0, as a scatterer of heat"], "method": {"programs": "VASP 6.6.1 for the forces, phono3py 4.13 for three-phonon scattering and the Boltzmann equation, FourPhonon 1.3 for four-phonon scattering, and our own scripts for the sum over the three lowest branches, isotope scattering (by Tamura's formula), relaxations, force constants and T-matrix", "steps": ["The defect's spin and starting structure were taken from a separate search of ours in VASP, among several structures. By that search's energies in r²SCAN, set against HSE06's band edges, this is its stable charge for Fermi levels from 0 to 2.26 eV above the valence-band top, in a gap of 2.26 eV.", "It was relaxed in r²SCAN in supercells of 64 and 216 sites, and from r²SCAN's structure in HSE06 and in PBEsol in 64, each at that method's own lattice constants. Since one k-point can distort a defect in the small supercell, r²SCAN relaxed it there with 4 symmetric ones, and the force that one alone then leaves was taken out of the other two methods' relaxations. Its distances and stretching constants are given for the large supercell in r²SCAN, and for the small one in the other two.", "In each of those, force constants were calculated for the guest and its first neighbours, and for any far-moved or spin-bearing atoms and their neighbours, by moves of ±0.02 Å, with symmetry used for equivalent atoms. In r²SCAN's small supercell that was done for the nearest 17 atoms, out to about the second neighbours, and every method takes the outer ones' part from there. HSE06 and PBEsol take the change from the small supercell to the large one from r²SCAN. Further out, to about 11 Å, the change in the force constants comes from the defect's strain and the pure crystal's third-order constants.", "Each phonon's rate of scattering is the T-matrix's, which holds to all orders for one defect in an endless crystal (after Mingo and others, 2010). It's averaged over the defect's orientations, multiplied by the concentration, and added to the phonon's other rates. A rate that is given for a frequency is a weighted mean over the phonons within about 12% of it, each scaled to it as the fourth power (or within about 20% and as the square, for the pure crystal's). So near a sharp resonance it can be far from the rate at that very frequency. Mass and bonds interfere, so their separate parts don't add up to the whole. A resonance here is a frequency at which one scattering channel's phase shift rises through an odd multiple of π/2, where that channel scatters as strongly as it can. It may be sharp or very broad, and is counted only if the shift goes on by at least 0.1π before it falls back. The shifts are found with the crystal's spectrum smoothed over about 0.2% of its highest frequency, so a resonance that needs a sharper feature of that spectrum, such as a flat band's edge, isn't counted. In 200 tests on coarser grids of frequencies and wavevectors, 96% gave the same result within 3%. In the others the lowest resonance moved by up to 60%, or was found on only one grid.", "The pure crystal was relaxed in each method, at 0 K and with no thermal expansion. HSE06's was relaxed in r²SCAN with the hybrid's change in the forces and stress added, as found in a supercell of 64 atoms.", "Its harmonic force constants come from moving each atom by ±0.02 Å, in r²SCAN in a supercell of 216 atoms. HSE06's and PBEsol's are those, plus the method's own difference from r²SCAN in 64 atoms. Each supercell has one k-point, away from Γ, and a cutoff of 420 eV. The host's Ga has its d shell in the PAW core. The dipoles' long-range part has VASP's Born charges in PBEsol, and the electronic permittivity in r²SCAN from our DFT code. It's multiplied by 1.02 in HSE06 and 0.89 in PBEsol, as fitted to their distant force constants.", "Its third- and fourth-order constants were fitted to the forces in small, randomly shaken supercells, in r²SCAN and in PBEsol. HSE06 has no fit of its own. It takes r²SCAN's, with the third order multiplied by 1.01, the ratio of the two methods' cubic forces in one shaken supercell.", "The conductivity is the lattice's alone, with three-phonon, four-phonon and natural isotope scattering, and is a mean over directions unless one is named. Relaxation times were summed over a mesh of 29,791 wavevectors, except in the three lowest branches, which our own script summed over 6,000 distinct ones that crowd towards Γ. There the three- and four-phonon rates are interpolated, with the three-phonon ones near Γ calculated on meshes two and four times as fine. For longer waves than were calculated, both are taken to fall as the square of the frequency. What the full solution of the Boltzmann equation adds to the relaxation times' result was taken from a mesh of 9,261 wavevectors, and the tunnelling between branches was added."], "known_error": "This method missed our pass mark against measurements at 300 K. For 11 impurities that give few free carriers, r²SCAN's added thermal resistivity is typically off by a factor of 1.6, either way, where the mark was 1.5. The worst three are off by 2.5 to 3, and the conductivity itself typically by 22%. Of 21 pairs of their samples that differ clearly, 15 are in the right order. A twelfth impurity gave no result. The change in the force constants is cut off beyond the nearest atoms, in every method alike. Against r²SCAN's own forces for a frozen sound wave, on ten dopants, that put the bonds' part of the scattering off by about 10% in the middle of the acoustic band, and by a typical factor of 1.5 (2.7 at worst) at the lowest frequencies tested, either way. Against published calculations of 12 defects, r²SCAN's added resistivity is within 40% for nine. For three shallow dopants it's about two to four times smaller than theirs, which we haven't explained."}, "results": {"r²SCAN": {"mean_conductivity_at_300_K_W_per_m_K": {"pure": 103, "1e17 per cm³": 103, "1e18 per cm³": 102, "1e19 per cm³": 98.8, "1e20 per cm³": 77.0, "1e21 per cm³": 35.3}, "defects_per_cm3_that_lower_it_by": {"a tenth": 3e+19, "half": 3.9e+20}, "with_1e20_defects_per_cm3": {"fall_at_300_K_percent": 25, "added_thermal_resistivity_at_300_K_m_K_per_kW": 3.3, "conductivity_at_300_K_with_part_of_the_scattering_W_per_m_K": {"the change of mass alone": 77.8, "the change of the bonds alone": 101}, "other_conductivities_W_per_m_K": {"at 200 K": {"pure": 173, "with_defects": 116}, "at 400 K": {"pure": 71.1, "with_defects": 57.1}, "at 600 K": {"pure": 42.1, "with_defects": 36.6}, "with boundaries that limit free paths to 20 nm, at 300 K": {"pure": 8.03, "with_defects": 7.21}, "with boundaries that limit free paths to 100 nm, at 300 K": {"pure": 22.3, "with_defects": 18.2}, "with boundaries that limit free paths to 1000 nm, at 300 K": {"pure": 58.9, "with_defects": 44.7}}, "below_which_half_of_the_heat_is_carried_by_relaxation_times_at_300_K": {"frequency_THz": {"pure": 2.1}, "free_path_nm": {"pure": 770}}, "mean_scattering_rates_of_phonons_at_300_K_per_ns": {"0.5 THz": {"by_the_defects": 0.0034, "by_their_mass_alone": 0.0034, "by_their_bonds_alone": 7.6e-05, "in_the_pure_crystal": 0.77}, "1 THz": {"by_the_defects": 0.058, "by_their_mass_alone": 0.057, "by_their_bonds_alone": 0.0015, "in_the_pure_crystal": 5.0}, "1.5 THz": {"by_the_defects": 0.32, "by_their_mass_alone": 0.32, "by_their_bonds_alone": 0.011, "in_the_pure_crystal": 3.6}, "2 THz": {"by_the_defects": 1.2, "by_their_mass_alone": 1.2, "by_their_bonds_alone": 0.049, "in_the_pure_crystal": 3.9}, "3 THz": {"by_the_defects": 13, "by_their_mass_alone": 12, "by_their_bonds_alone": 1.1, "in_the_pure_crystal": 28}, "4 THz": {"by_the_defects": 52, "by_their_mass_alone": 48, "by_their_bonds_alone": 0.84, "in_the_pure_crystal": 160}}}, "lowest_resonance": "none up to 4.2 THz, below which over 90% of the pure crystal's heat is carried", "the_guest's_neighbours": [{"to": "4 P", "distance_Å": 2.36, "stretching_constant_eV_per_Å2": 6.8}], "Ga's_neighbours_in_the_pure_crystal": [{"to": "4 P", "distance_Å": 2.37, "stretching_constant_eV_per_Å2": 6.4}], "principal_stiffnesses_against_moving_that_atom_alone_eV_per_Å2": {"Al": [11.7, 11.7, 11.7], "Ga in the pure crystal": [10.9, 10.9, 10.9]}}, "HSE06": {"mean_conductivity_at_300_K_W_per_m_K": {"pure": 113, "1e17 per cm³": 113, "1e18 per cm³": 113, "1e19 per cm³": 108, "1e20 per cm³": 83.1, "1e21 per cm³": 37.4}, "defects_per_cm3_that_lower_it_by": {"a tenth": 2.7e+19, "half": 3.5e+20}, "with_1e20_defects_per_cm3": {"fall_at_300_K_percent": 27, "added_thermal_resistivity_at_300_K_m_K_per_kW": 3.2, "conductivity_at_300_K_with_part_of_the_scattering_W_per_m_K": {"the change of mass alone": 83.9, "the change of the bonds alone": 111}, "other_conductivities_W_per_m_K": {"at 200 K": {"pure": 189, "with_defects": 124}, "at 400 K": {"pure": 78.3, "with_defects": 61.9}, "at 600 K": {"pure": 46.7, "with_defects": 40.1}, "with boundaries that limit free paths to 20 nm, at 300 K": {"pure": 8.41, "with_defects": 7.5}, "with boundaries that limit free paths to 100 nm, at 300 K": {"pure": 23.6, "with_defects": 19.1}, "with boundaries that limit free paths to 1000 nm, at 300 K": {"pure": 63.2, "with_defects": 47.3}}, "below_which_half_of_the_heat_is_carried_by_relaxation_times_at_300_K": {"frequency_THz": {"pure": 2.1}, "free_path_nm": {"pure": 840}}, "mean_scattering_rates_of_phonons_at_300_K_per_ns": {"0.5 THz": {"by_the_defects": 0.0034, "by_their_mass_alone": 0.0033, "by_their_bonds_alone": 9.8e-05, "in_the_pure_crystal": 0.75}, "1 THz": {"by_the_defects": 0.056, "by_their_mass_alone": 0.055, "by_their_bonds_alone": 0.0019, "in_the_pure_crystal": 4.4}, "1.5 THz": {"by_the_defects": 0.31, "by_their_mass_alone": 0.31, "by_their_bonds_alone": 0.012, "in_the_pure_crystal": 3.4}, "2 THz": {"by_the_defects": 1.2, "by_their_mass_alone": 1.1, "by_their_bonds_alone": 0.056, "in_the_pure_crystal": 3.5}, "3 THz": {"by_the_defects": 12, "by_their_mass_alone": 11, "by_their_bonds_alone": 0.99, "in_the_pure_crystal": 24}, "4 THz": {"by_the_defects": 51, "by_their_mass_alone": 48, "by_their_bonds_alone": 0.63, "in_the_pure_crystal": 120}}}, "lowest_resonance": "none up to 4.2 THz, below which over 90% of the pure crystal's heat is carried", "the_guest's_neighbours": [{"to": "4 P", "distance_Å": 2.36, "stretching_constant_eV_per_Å2": 6.8}], "Ga's_neighbours_in_the_pure_crystal": [{"to": "4 P", "distance_Å": 2.37, "stretching_constant_eV_per_Å2": 6.7}], "principal_stiffnesses_against_moving_that_atom_alone_eV_per_Å2": {"Al": [11.7, 11.7, 11.7], "Ga in the pure crystal": [11.3, 11.3, 11.3]}}, "PBEsol": {"mean_conductivity_at_300_K_W_per_m_K": {"pure": 98.3, "1e17 per cm³": 98.3, "1e18 per cm³": 97.9, "1e19 per cm³": 94.2, "1e20 per cm³": 72.5, "1e21 per cm³": 34.1}, "defects_per_cm3_that_lower_it_by": {"a tenth": 2.7e+19, "half": 3.8e+20}, "with_1e20_defects_per_cm3": {"fall_at_300_K_percent": 26, "added_thermal_resistivity_at_300_K_m_K_per_kW": 3.6, "conductivity_at_300_K_with_part_of_the_scattering_W_per_m_K": {"the change of mass alone": 73.4, "the change of the bonds alone": 96.5}, "other_conductivities_W_per_m_K": {"at 200 K": {"pure": 168, "with_defects": 110}, "at 400 K": {"pure": 66.4, "with_defects": 52.9}, "at 600 K": {"pure": 38.3, "with_defects": 33.2}, "with boundaries that limit free paths to 20 nm, at 300 K": {"pure": 8.13, "with_defects": 7.23}, "with boundaries that limit free paths to 100 nm, at 300 K": {"pure": 22.0, "with_defects": 17.7}, "with boundaries that limit free paths to 1000 nm, at 300 K": {"pure": 56.3, "with_defects": 42.0}}, "below_which_half_of_the_heat_is_carried_by_relaxation_times_at_300_K": {"frequency_THz": {"pure": 2.0}, "free_path_nm": {"pure": 760}}, "mean_scattering_rates_of_phonons_at_300_K_per_ns": {"0.5 THz": {"by_the_defects": 0.0042, "by_their_mass_alone": 0.0041, "by_their_bonds_alone": 0.00014, "in_the_pure_crystal": 0.88}, "1 THz": {"by_the_defects": 0.072, "by_their_mass_alone": 0.07, "by_their_bonds_alone": 0.0028, "in_the_pure_crystal": 3.4}, "1.5 THz": {"by_the_defects": 0.41, "by_their_mass_alone": 0.4, "by_their_bonds_alone": 0.021, "in_the_pure_crystal": 3.5}, "2 THz": {"by_the_defects": 1.7, "by_their_mass_alone": 1.7, "by_their_bonds_alone": 0.11, "in_the_pure_crystal": 5.6}, "3 THz": {"by_the_defects": 23, "by_their_mass_alone": 21, "by_their_bonds_alone": 1.8, "in_the_pure_crystal": 32}, "4 THz": {"by_the_defects": 56, "by_their_mass_alone": 54, "by_their_bonds_alone": 0.57, "in_the_pure_crystal": 110}}}, "lowest_resonance": "none up to 4 THz, below which over 90% of the pure crystal's heat is carried", "the_guest's_neighbours": [{"to": "4 P", "distance_Å": 2.36, "stretching_constant_eV_per_Å2": 6.6}], "Ga's_neighbours_in_the_pure_crystal": [{"to": "4 P", "distance_Å": 2.37, "stretching_constant_eV_per_Å2": 6.5}], "principal_stiffnesses_against_moving_that_atom_alone_eV_per_Å2": {"Al": [11.1, 11.1, 11.1], "Ga in the pure crystal": [10.6, 10.6, 10.6]}}}, "agreement": "At 300 K, 1e20 of these defects per cm³ lower the mean conductivity by 25% in r²SCAN, 27% in HSE06 and 26% in PBEsol. So the methods agree closely on the added resistivity, whose largest value is 1.13 times the smallest. Beside that of the Ga that it replaces, the guest's mean stiffness is 7% higher in r²SCAN, 4% higher in HSE06 and 4% higher in PBEsol. In every method the change of mass alone scatters more than that of the bonds. None of them has a resonance in the range that was searched.", "structure": {"host": {"cell_in_Å": {"r²SCAN": {"a": 5.467}, "HSE06": {"a": 5.463}, "PBEsol": {"a": 5.474}}, "sites_in_r²SCAN": [["Ga", "4a", 0.0, 0.0, 0.0], ["P", "4c", 0.25, 0.25, 0.25]], "starting_structure": "a measured one from the Crystallography Open Database"}, "the_guest's_place_in_r²SCAN_as_fractions_of_the_cell": [0.0, 0.0, 0.0], "nearby_atoms_in_r²SCAN_in_Å_from_the_guest_with_x_along_a_and_y_in_the_plane_of_a_and_b": [["Al", 0.0, 0.0, 0.0], ["P", 1.36, 1.36, 1.37], ["P", -1.36, -1.36, 1.36], ["P", -1.37, 1.36, -1.36], ["P", 1.36, -1.37, -1.36], ["Ga", 2.73, 2.73, 0.0], ["Ga", -2.73, -2.73, 0.0], ["Ga", -2.73, 0.0, -2.73], ["Ga", 0.0, 2.73, -2.73], ["Ga", 2.73, 0.0, 2.73], ["Ga", 0.0, -2.73, 2.73], ["Ga", 2.73, -2.73, 0.0], ["Ga", 0.0, -2.73, -2.73], ["Ga", 2.73, 0.0, -2.73], ["Ga", -2.73, 2.73, 0.0], ["Ga", -2.73, 0.0, 2.73], ["Ga", 0.0, 2.73, 2.73]]}, "notes": {"on all the methods": ["These values are for this defect alone, spread at random, with no clusters or precipitates. The higher concentrations may be far more than the crystal can dissolve.", "Spin–orbit coupling is left out.", "In r²SCAN, the added resistivity at 1e20 per cm³ changes by under 0.1% without the finest mesh of wavevectors, by relaxation times, and by 3.6% if the second neighbours' own force constants come from the strain alone.", "The pure crystal's own force constants and scattering rates were calculated once beforehand, in 113 core-hours, which the runs below leave out."]}, "run_times": ["r²SCAN relaxation in VASP, 2 runs (64 to 216 atoms): 242 to 329 s each on 32 vCPUs (AMD EPYC, Intel Xeon).", "r²SCAN relaxation in VASP (64 atoms): 54 s on 16 vCPUs (Intel Xeon).", "r²SCAN force constants in VASP (64 atoms): 438 s on 16 vCPUs (AMD EPYC).", "the change in the force constants, and the supercell's stability, 4 runs: 1 to 3 s each on 4 vCPUs (AMD EPYC).", "r²SCAN force constants in VASP, 2 runs (216 atoms): 736 to 1,349 s each on 32 vCPUs (AMD EPYC, Intel Xeon).", "the T-matrix, and the Boltzmann equation in phono3py, 3 runs: 284 to 314 s each on 16 vCPUs (AMD EPYC, Intel Xeon).", "the scattering's phase shifts, for any resonances, 3 runs: 83 to 120 s each on 16 vCPUs (AMD EPYC, Intel Xeon).", "HSE06 relaxation in VASP (64 atoms): 245 s on 16 vCPUs (AMD EPYC).", "HSE06 force constants in VASP (64 atoms): 1,555 s on 16 vCPUs (AMD EPYC).", "PBEsol relaxation in VASP (64 atoms): 39 s on 16 vCPUs (Intel Xeon).", "PBEsol force constants in VASP (64 atoms): 136 s on 16 vCPUs (AMD EPYC)."]}